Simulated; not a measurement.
{"formula": "Ag2CoV2S6", "space_group": "C2/m", "property": "magnetic ground state among collinear orders", "method": {"name": "r²SCAN", "program": "dft", "known_error": "On insulators without a U in our tests, it told rightly whether a magnet has a net moment or is an antiferromagnet in 124 of 135, missed measured ordered moments by 0.4 μB on average, and gave an order to 9 of 22 that really have none. Its competing phases and elements may have used any of our builds. Put on one zero, their energies agreed within 0.13 meV per atom in nine of ten, but about one magnetic run in fifty ended in another state."}, "notes": ["The moments are spins alone, and a site's is that within a sphere whose radius is about 0.4 of its atom's shortest bond.", "A label such as S2 counts that element's sites, in the structure's order."], "caution": "Some of these results are doubtful; see the notes after them.", "structure": {"cell": {"a": 14.745, "b": 10.121, "c": 5.845, "beta": 102.93}, "sites": [["Ag", "4g", 0, 0.159, 0], ["Ag", "4h", 0, 0.3503, 0.5], ["Co", "4i", 0.2488, 0, 0.274], ["V", "8j", 0.2464, 0.1435, 0.7427], ["S", "4i", 0.1429, 0, 0.518], ["S", "4i", 0.3421, 0, 0.0011], ["S", "8j", 0.1618, 0.3344, 0.5363], ["S", "8j", 0.165, 0.1633, 0.055]], "relaxed_in": "r²SCAN", "starting_structure": "a calculated one from the Alexandria database"}, "values": {"magnetic_order": "ferromagnetic", "kind_of_order_is_decided_in_this_method": false, "net_moment_μB_per_formula_unit": 3.0, "magnetisation_T": 0.16, "site_moments_μB": {"Co": 0.2, "V": 1.35, "S2": -0.1, "S1": -0.09, "S4": -0.06, "S3": -0.05}, "list_of_orders_from_another_structure_or_filling": [{"order": "parallel spins", "energy_meV_per_magnetic_atom": 0}, {"order": "spins opposed in none of the V–V pairs at 2.89 Å, none at 3.65 Å and all at 7.34 Å", "energy_meV_per_magnetic_atom": 0.8}, {"order": "spins opposed in none of the V–V pairs at 2.89 Å, all at 3.65 Å and all at 7.34 Å", "energy_meV_per_magnetic_atom": 5.2}, {"order": "spins opposed in none of the V–V pairs at 2.89 Å, all at 3.65 Å and none at 7.34 Å", "energy_meV_per_magnetic_atom": 5.5}, {"order": "spins opposed in all of the V–V pairs at 2.89 Å, half at 3.65 Å and none at 7.34 Å (1.1 μB on V)", "energy_meV_per_magnetic_atom": 213}]}, "ground_state": {"method": "r²SCAN", "program": "dft", "energy_above_hull_meV_per_atom": 45}, "notes_on_the_results": {"notes": ["By their coarse meshes of k-points, the list's energies can be several meV off.", "The runs in the list of orders had another structure, spin state or filling of the orbitals than the ground state, so their energies don't measure the coupling of its spins.", "The crystal's relaxation began in space group C2/m with 11 atoms in the primitive cell, and didn't keep that symmetry.", "The magnetic order is undecided, since an order that lay near or below parallel spins in rougher runs has no final run on this structure. The values are for the lowest that has one.", "This is the lowest state found from 21 collinear starts. The list's distances and energies, per V, are from rougher runs with fewer k-points, on the structure to which parallel spins first relaxed. With the full k-points, and relaxed only where that promised a gain, the best other state of short period lies 33 meV per V higher. An order that turns over less often, as with two layers up and two down, or unevenly, as with one spin in four, lies closer to parallel spins, at +18.8 meV per V with the full k-points, but isn't counted as the best other state. The list leaves out further states, from +60 up.", "Parallel spins gain 32 meV per V by a distortion that changes the crystal's symmetry, to which an opposed order led.", "Another order, which lay 0.8 meV per V above parallel spins in the rougher runs, has no final run on this state's structure. So their lead may be smaller.", "Without a U, the gap in r²SCAN of a compound with moments on an open d shell can be several times too narrow."]}}